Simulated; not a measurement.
{"formula": "GeSe2F5", "space_group": "C2/m", "property": "Bader charges", "method": {"name": "r²SCAN+rVV10, with Bader's analysis of the density", "program": "our DFT code", "known_error": "In our tests on over 100 crystals, our DFT code's and VASP's mean charges of an element differed by 0.01 e in the median, and by about 0.3 e at most, in perchlorates, where our DFT code's match a calculation with all the electrons."}, "notes": ["A Bader charge is not an oxidation state: in a salt it's usually smaller, and in an alloy it also counts how the atoms share the space.", "Our own script averages the atoms' charges, and gives any maximum of the density on a bond between two like atoms of a non-metal or metalloid to those atoms.", "Electrons between the atoms, as in an electride, count as an atom's unless the density has a maximum there."], "caution": "The crystal's structure or ground state is in some doubt; see the notes after the results.", "structure": {"cell": {"a": 11.262, "b": 3.668, "c": 6.197, "beta": 94.84}, "sites": [["Ge", "2a", 0, 0, 0], ["Se", "4i", 0.2857, 0, 0.6095], ["F", "2b", 0, 0.5, 0], ["F", "4i", 0.021, 0, 0.7233], ["F", "4i", 0.1575, 0, 0.0686]], "relaxed_in": "r²SCAN+rVV10", "starting_structure": "a calculated one from the Alexandria database"}, "values": {"mean_charges_e": {"Ge": 2.81, "Se": 0.44, "F": -0.74}, "mean_basin_volumes_Å3": {"Ge": 5.3, "Se": 25.0, "F": 14.3}}, "ground_state": {"method": "r²SCAN+rVV10", "program": "our DFT code", "energy_above_hull_meV_per_atom": 32, "magnetic_order": "none"}, "notes_on_the_results": {"notes": ["The remaining notes are on the crystal's structure and ground state.", "The crystal's relaxation began in space group P-1 with 8 atoms in the primitive cell, and ended within 0.03 Å of the higher symmetry of space group C2/m.", "In our runs, under 1% of the halogen-rich crystals that began from a measured structure were metals without moments. So the real crystal may distort, split its valences or take moments, and have a gap, though HSE06 seldom opened one in such a metal's own structure."]}, "run_times": {"this_property": ["Our DFT code, r²SCAN+rVV10 single point with Bader charges (8 atoms, 756 k-points): 15 s on 16 vCPUs (AMD EPYC)."]}}